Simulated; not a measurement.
{"formula": "LaNi4Sn12", "space_group": "Im-3", "property": "optical response and colour of a metal", "method": {"name": "r²SCAN", "program": "dft", "known_error": "In our tests on 21 metals, its reflectance near 633 nm missed the measured one by 4 percentage points in the median, but by 19 to 28 in copper, TiN and AuAl₂, and in an earlier test by 38 in VN."}, "notes": ["The spectrum is that of independent particles, without local fields or spin–orbit coupling. The free electrons' damping isn't calculated, but taken as 0.1 eV. The transitions between bands are smeared by 0.1 eV, and their lifetimes, which would smooth peaks and dips, are left out.", "A reflectance is a flat surface's at normal incidence, and the colour is that of its mirror reflection in daylight. They and ε are means over polarisations. The film is free-standing and has that mean ε, and the sunlight is AM1.5G. The sphere is far smaller than the wavelength, and a value for a range is a mean over photon energy.", "r²SCAN misplaces the f levels of La, so the transitions from or to them are unreliable.", "The lowest plasmon is taken as the first energy at which ε₁ rises through zero with an ε₂ under 2, or under 5 if that zero is sharp. The strongest peak of energy loss can lie far higher. Over 8 eV ε₁ often grazes zero, so the plasmon can be many eV wide, and another zero could have counted. Its energy hasn't been tested against measurement.", "The remaining notes are on the crystal's structure and ground state.", "r²SCAN puts grey tin, the reference for Sn, about 0.1 eV per atom too far below white tin, the metal (against the real difference in Mehl et al., arXiv:2010.07168). So a metal's formation energy can be about 0.1 eV too high for each Sn atom, as our fit to measured intermetallics also finds, with a wide scatter. That changes its energy above the hull only where elemental Sn is a competing phase."], "values": {"unscreened_plasma_energy_of_free_electrons_eV": 3.45, "lowest_plasmon_eV": 14.16, "interband_onset_eV": null, "reflectance_percent": {"450 nm": 68, "550 nm": 66, "633 nm": 65, "650 nm": 65}, "permittivity_at_633_nm": {"ε1": -6.2, "ε2": 33}, "interband_ε2": {"0.5 eV": 111, "0.75 eV": 59, "1 eV": 50, "1.25 eV": 46, "1.5 eV": 38, "2 eV": 32, "3 eV": 15, "5 eV": 5.5}, "plasmonic_quality_−ε1/ε2_at_633_nm": 0.19, "colour_CIELAB": {"L*": 85, "a*": -1, "b*": -1, "C*": 2}, "sunlight_absorbed_by_an_opaque_piece_percent": 33, "daylight_through_a_10_nm_film_percent": 13, "absorption_of_a_small_sphere_in_water_um2_per_um3": {"400 to 700 nm": 10, "700 to 1350 nm": 3.4}, "mean_interband_ε2_from_800_to_2500_nm": 55}, "structure": {"cell": {"a": 9.184}, "sites": [["La", "2a", 0, 0, 0], ["Ni", "8c", 0.25, 0.25, 0.25], ["Sn", "24g", 0, 0.1682, 0.3388]], "relaxed_in": "r²SCAN", "starting_structure": "a calculated one from the Alexandria database"}, "ground_state": {"method": "r²SCAN", "program": "dft", "energy_above_hull_meV_per_atom": 38, "magnetic_order": "none"}, "notes_on_the_results": {"notes": ["The mean ε₁ first rises through zero at 1.06 eV, but with an ε₂ of 50 that is too damped to count as a plasmon. The lowest zero that is sharp, or has little loss, is the plasmon at 14.16 eV.", "The mean ε₂ of the transitions between bands is already over 1 at 0.3 eV, the lowest energy that is looked at, so no onset is given. A clear window, in which it stays under 1 just above the plasmon, is looked for only where the plasmon lies under 5 eV.", "The absorption of a small sphere of it in water has no strong, clear peak between 0.5 and 5 eV, but rises to 77 μm² per μm³ by 5 eV. The sphere's plasmon needs ε₁ near −3.5 and a small ε₂."]}, "run_times": {"this_property": ["r²SCAN single point with independent-particle optics (17 atoms, 6×6×6 k-mesh, 269 bands, k·p interpolation between the k-points): 3.1 min on 4 vCPUs (Intel Xeon)."]}}